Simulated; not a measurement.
{"formula": "SrPuBr4", "space_group": "R-3m", "property": "band gap", "method": {"name": "HSE06, without phonons or spin–orbit coupling", "program": "dft", "known_error": "We have no test on such magnets, and in our tests on four magnetic dioxides of actinides HSE06 missed the measured gap by 0.3 eV on average."}, "notes": ["The least direct gap is taken within one spin.", "Spin–orbit coupling, which is left out, splits the 5f bands of plutonium, and may change this gap markedly.", "HSE06 with spin–orbit coupling isn't set up here for magnets.", "Coordinates of k are in the reciprocal axes of the conventional cell.", "The remaining notes are on the crystal's structure and ground state.", "A partly filled 5f shell has several states in r²SCAN, and a calculation can end in one that is up to 0.1 eV per atom above the lowest, with another gap and another ranking of the magnetic orders. In our tests, r²SCAN put plutonium's dihalides, Pu₂Cl₅ and Pu₂Br₅ 50 to 150 meV per atom below mixtures of the metal and the trihalide. That is doubtful, since a study of the phase diagram of Pu and PuCl₃ found no lower chloride (Los Alamos report LADC-5728).", "r²SCAN puts the filled 5f levels of plutonium too high and the empty ones too low, so the real gap may be much wider than r²SCAN's, as it was by 1.5 to 2 eV in our tests of three dioxides.", "r²SCAN+rVV10 can choose the wrong magnetic order, or give one to a crystal that really has none."], "caution": "The crystal's structure or ground state is in some doubt; see the notes after the results.", "values": {"band_gap_eV": 1.5, "gap_type": "indirect", "valence_top_at": "Γ", "conduction_bottom_at": "zone-boundary point k = (0, 0.5, 1)", "least_direct_gap_eV": 1.54, "least_direct_gap_at": "Γ", "band_gap_with_spin_orbit_eV": null}, "structure": {"cell": {"a": 5.139, "c": 25.416}, "sites": [["Sr", "3a", 0, 0, 0], ["Pu", "3b", 0, 0, 0.5], ["Br", "6c", 0, 0, 0.1257], ["Br", "6c", 0, 0, 0.3763]], "relaxed_in": "r²SCAN+rVV10", "starting_structure": "a calculated one from the Alexandria database"}, "ground_state": {"method": "r²SCAN+rVV10", "program": "dft", "energy_above_hull_meV_per_atom": 20, "band_gap_eV": 0.2, "band_gap_with_spin_orbit_eV": 0.0, "magnetic_order": "ferromagnetic", "kind_of_order_is_decided_in_this_method": false}, "notes_on_the_results": {"notes": ["Both edges belong to the majority spin.", "The remaining notes are on the crystal's structure and ground state.", "The crystal's relaxation began in space group C2/m with 6 atoms in the primitive cell, and ended within 0.03 Å of the higher symmetry of space group R-3m.", "The crystal's strongest bonds, judged by their lengths, formed layers before its relaxation, and now form a three-dimensional network.", "The ground state's moments on plutonium are the spins alone, without the orbital moments that spin–orbit coupling brings. The real moments on plutonium, and their order, may be quite different, or they may vanish.", "The magnetic order is undecided, since the lowest states are too close to rank with confidence.", "The gap depends on the order: in r²SCAN+rVV10 and on the same k-points, another state, with opposed spins and no net moment, has a gap that is 0.13 eV wider."]}, "run_times": {"this_property": ["HSE06 single point, 2 runs (6 atoms, 32 k-points, spin-polarised): 51 to 54 s each on 16 vCPUs (Intel Xeon).", "PBEsol+U single point, 2 runs (6 atoms, 15 k-points, spin-polarised): 8 s each on 4 vCPUs (Intel Xeon).", "PBEsol+U search for the lowest filling of the orbitals (6 atoms, 15 k-points, spin-polarised, light settings): 6 s on 4 vCPUs (Intel Xeon).", "Together these used 29 vCPU-minutes."]}}